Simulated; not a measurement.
{"formula": "K3ZnB5O10", "space_group": "P2_1/c", "property": "electric field gradients and quadrupole couplings", "method": {"name": "r²SCAN", "program": "dft", "known_error": "In our tests on 74 crystals, 83 quadrupole couplings of various elements lay typically 10% from the measured ones, and within 25% four times in five, though small ones can be far off."}, "notes": ["The gradients are for atoms at rest. Vzz is the tensor's principal value of largest size. A coupling is the size of eQVzz/h, for the isotope's tabulated quadrupole moment Q (Stone, IAEA, INDC(NDS)-0833, 2021). A site's number counts its element's sites in the structure's order.", "The remaining notes are on the crystal's structure and ground state.", "The gap in r²SCAN is typically 20 to 30% too narrow, by our tests."], "caution": "Some of these results are doubtful; see the notes after them.", "values": {"sites": {"K1": {"Vzz_1e21_V_per_m2": -2.15, "asymmetry": 0.69, "isotope": "39K", "quadrupole_coupling_size_MHz": 3.14, "highest_NQR_line_MHz": 1.69}, "K2": {"Vzz_1e21_V_per_m2": 1.76, "asymmetry": 0.9, "isotope": "39K", "quadrupole_coupling_size_MHz": 2.56, "highest_NQR_line_MHz": 1.44}, "K3": {"Vzz_1e21_V_per_m2": -4.33, "asymmetry": 0.18, "isotope": "39K", "quadrupole_coupling_size_MHz": 6.31, "highest_NQR_line_MHz": 3.17}, "Zn": {"Vzz_1e21_V_per_m2": 2.65, "asymmetry": 0.77, "isotope": "67Zn", "quadrupole_coupling_size_MHz": 7.8, "highest_NQR_line_MHz": 2.14}, "B1": {"Vzz_1e21_V_per_m2": 2.46, "asymmetry": 0.46, "Vzz_axis": "at 89° to its shortest bond (to O)", "isotope": "11B", "quadrupole_coupling_size_MHz": 2.42, "highest_NQR_line_MHz": 1.25}, "B2": {"Vzz_1e21_V_per_m2": 2.48, "asymmetry": 0.53, "Vzz_axis": "at 90° to its shortest bond (to O)", "isotope": "11B", "quadrupole_coupling_size_MHz": 2.43, "highest_NQR_line_MHz": 1.27}, "B3": {"Vzz_1e21_V_per_m2": 2.47, "asymmetry": 0.54, "Vzz_axis": "at 89° to its shortest bond (to O)", "isotope": "11B", "quadrupole_coupling_size_MHz": 2.43, "highest_NQR_line_MHz": 1.27}, "B4": {"Vzz_1e21_V_per_m2": 2.44, "asymmetry": 0.53, "Vzz_axis": "along c", "isotope": "11B", "quadrupole_coupling_size_MHz": 2.39, "highest_NQR_line_MHz": 1.25}, "B5": {"Vzz_1e21_V_per_m2": -0.36, "asymmetry": 0.15, "Vzz_axis": "at 54° to its shortest bond (to O)", "isotope": "11B", "quadrupole_coupling_size_MHz": 0.357, "highest_NQR_line_MHz": 0.179}, "O1": {"Vzz_1e21_V_per_m2": -7.85, "asymmetry": 0.85, "isotope": "17O", "quadrupole_coupling_size_MHz": 4.86, "highest_NQR_line_MHz": 1.32}, "O2": {"Vzz_1e21_V_per_m2": 7.76, "asymmetry": 0.4, "isotope": "17O", "quadrupole_coupling_size_MHz": 4.8, "highest_NQR_line_MHz": 1.4}, "O3": {"Vzz_1e21_V_per_m2": 8.07, "asymmetry": 0.18, "isotope": "17O", "quadrupole_coupling_size_MHz": 4.99, "highest_NQR_line_MHz": 1.49}, "O4": {"Vzz_1e21_V_per_m2": 8.04, "asymmetry": 0.42, "isotope": "17O", "quadrupole_coupling_size_MHz": 4.98, "highest_NQR_line_MHz": 1.45}, "O5": {"Vzz_1e21_V_per_m2": 5.42, "asymmetry": 0.77, "isotope": "17O", "quadrupole_coupling_size_MHz": 3.36, "highest_NQR_line_MHz": 0.923}, "O6": {"Vzz_1e21_V_per_m2": 5.04, "asymmetry": 0.72, "isotope": "17O", "quadrupole_coupling_size_MHz": 3.12, "highest_NQR_line_MHz": 0.865}, "O7": {"Vzz_1e21_V_per_m2": 6.65, "asymmetry": 0.35, "isotope": "17O", "quadrupole_coupling_size_MHz": 4.12, "highest_NQR_line_MHz": 1.21}, "O8": {"Vzz_1e21_V_per_m2": 8.42, "asymmetry": 0.32, "isotope": "17O", "quadrupole_coupling_size_MHz": 5.21, "highest_NQR_line_MHz": 1.53}, "O9": {"Vzz_1e21_V_per_m2": 8.49, "asymmetry": 0.23, "isotope": "17O", "quadrupole_coupling_size_MHz": 5.25, "highest_NQR_line_MHz": 1.56}, "O10": {"Vzz_1e21_V_per_m2": 8.96, "asymmetry": 0.18, "isotope": "17O", "quadrupole_coupling_size_MHz": 5.54, "highest_NQR_line_MHz": 1.65}}}, "structure": {"cell": {"a": 7.688, "b": 19.146, "c": 8.062, "beta": 121.58}, "sites": [["K", "4e", 0.1581, 0.0789, 0.0123], ["K", "4e", 0.1775, 0.0625, 0.4647], ["K", "4e", 0.2643, 0.7455, 0.2234], ["Zn", "4e", 0.3283, 0.6064, 0.0041], ["B", "4e", 0.0743, 0.1973, 0.694], ["B", "4e", 0.325, 0.5767, 0.6602], ["B", "4e", 0.326, 0.5783, 0.3542], ["B", "4e", 0.3396, 0.2114, 0.3268], ["B", "4e", 0.4421, 0.1607, 0.8723], ["O", "4e", 0.1223, 0.6807, 0.8912], ["O", "4e", 0.1312, 0.2313, 0.222], ["O", "4e", 0.2226, 0.1468, 0.7565], ["O", "4e", 0.2468, 0.5527, 0.467], ["O", "4e", 0.2517, 0.5551, 0.172], ["O", "4e", 0.2588, 0.548, 0.7697], ["O", "4e", 0.3915, 0.1438, 0.3532], ["O", "4e", 0.4615, 0.6308, 0.7271], ["O", "4e", 0.4744, 0.6286, 0.4352], ["O", "4e", 0.4815, 0.2358, 0.8967]], "relaxed_in": "r²SCAN", "starting_structure": "a calculated one from the Materials Project"}, "ground_state": {"method": "r²SCAN", "program": "dft", "energy_above_hull_meV_per_atom": 3, "magnetic_order": "none"}, "notes_on_the_results": {"notes": ["By Löwdin's projections, B1's p orbital along the axis of Vzz holds 0.57 electrons, and the two across it 0.62 each on average; B2's p orbital along the axis of Vzz holds 0.57 electrons, and the two across it 0.63 each on average; B3's p orbital along the axis of Vzz holds 0.56 electrons, and the two across it 0.62 each on average. These counts move charge from anions to cations, so they compare only between sites with like neighbours, and to about 0.03 electron. In our tests an imbalance of under 0.2 electron followed the gradient poorly.", "Where the asymmetry is near 1, Vzz's sign and axis say little."]}, "run_times": {"this_property": ["r²SCAN single point with electric field gradients (76 atoms, 40 k-points): 44 s on 16 vCPUs (AMD EPYC).", "r²SCAN single point (76 atoms, 40 k-points): 76 s on 16 vCPUs (AMD EPYC).", "Together these used 32 vCPU-minutes."]}}